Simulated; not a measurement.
{"material": "amorphous SiO₂/largely crystalline HfO₂ with an oxide layer of 50% Ca and 50% Ce, at 10.9×10¹⁴ cations/cm²", "family": "thinner and thicker dipole layers between amorphous silica and largely crystalline hafnia", "design": {"dopant": "Ca", "codopant": "Ce", "share": 50, "cations": 12}, "added_cations_1e14_per_cm2": {"Ca": 5.44, "Ce": 5.44}, "method": "Learned potentials made this structure. NEP89 quenched the two films, and PET-MAD relaxed them, and then, with every mass set to 25 u, melted the middle of the stack at 5000 K, held it at 3200 K for 4.5 ps, cooled it to 1400 K in 9 ps and then to 100 K, and relaxed it. r²SCAN at 500 eV (PAW, Γ point, dipole correction) then relaxed it for up to 12 steps, towards 0.12 eV/Å. Atoms tagged 0 stayed where the potentials put them, and those tagged 2 moved as one body. The undoped stacks' and crystalline oxides' values were calculated beforehand in the DFT code, with the same PAW files. A threshold shift is the vacuum step of a blank, which is the same stack with a layer of HfO₂, less this stack's. The blank's layer has as many cations as this one. What HSE06 adds to the blank is taken from a blank with eight. No cell was tested for whether bonds still join the silica to the hafnia.", "check_against_measurements": "At this dose the method failed its check. With La, Al and Y, mean shifts from the blank were 0.37 V off, where predicting no shift gives 0.29, though the three came out in the measured order. From the stack with no layer, which wasn't the check's zero, they were 0.20 V off. The measured values were interpolated or scaled from other doses, and the other elements and quantities are unchecked at this one. No measured shift was compared for Ca. No measured shift was compared for Ce.", "limits": "There is no silicon channel, gate metal or fixed charge, and the layer was put at the interface by hand. The potentials have no explicit long-range electrostatics. PET-MAD's energies favour large dipoles more than r²SCAN's do, so it probably exaggerates differences between layers. The slab's free faces can set its gap. The melt's height is fixed by an assumed volume for each oxide, which the added thickness mostly repeats.", "note": "This is one small glass. Its step scatters from glass to glass by 0.6 to 1.2 V, depending on the layer, so only the mean of many is a prediction. A state's shares are as the DFT code divides it among the atoms, and another division would give other shares.", "zero_of_the_shifts": "The blank only adds HfO₂ to HfO₂, which should shift nothing, yet its vacuum step lies 0.41 ± 0.05 V from that of the stack with no layer, for an unknown cause. So the zero of these shifts is unsure by about that much, and those from the blank were mostly more negative than the measured ones.", "threshold_shift_of_all_cells_V": {"mean": -0.842, "standard_error": 0.06, "cells": 122, "mean_from_the_stack_with_no_layer": -0.416}, "r2SCAN": {"vacuum_step_hafnia_less_silica_eV": -1.207, "slab_gap_eV": 1.472, "highest_filled_state_shares": {"O": 0.9, "Si": 0.03, "Hf": 0.0, "Ca": 0.02, "Ce": 0.05}, "lowest_empty_state_shares": {"O": 0.03, "Si": 0.0, "Hf": 0.0, "Ca": 0.0, "Ce": 0.97}, "threshold_shift_V": 0.11, "largest_force_left_eV_per_angstrom": 0.844, "dopants": {"Ca": {"effective_coordination_number": 5.42, "oxygen_bond_angstrom": 2.374, "share_of_its_oxygens_on_Si": 0.46, "share_of_its_oxygens_on_Hf": 0.54}, "Ce": {"effective_coordination_number": 4.98, "oxygen_bond_angstrom": 2.216, "share_of_its_oxygens_on_Si": 0.54, "share_of_its_oxygens_on_Hf": 0.46}}, "Si_O_Si_bridges": 39, "oxygens_on_one_Si": 18, "O_O_bonds": 0}, "structure_from_the_learned_potentials": {"cell_angstrom": [10.5, 10.5, 31.0], "elements": "O O Si O Si Si Si O O O O Si O O O O O O O Si O Si O Si O Si Si O O Si O Si O O O O O Si O O Si O Si Si O O Si O O O O Si Si O O O Si O Si O O O O O O O O Si O Si Si O O O O O Hf O O Hf Hf Hf O O Hf O O O O O Hf O O Hf Hf Hf Hf O O O O O Hf O Hf O O O Hf O O O O O O O Hf Hf Hf Hf Hf O Hf Hf O O O O O O Hf O O Hf O O O Hf O O Hf O O O Ca O O Ce Ca Ca O Ce Ce Ca Ca Ce O O O Ca O Ce O O Ce O O O O O O O O O", "tags": "101011100100100101101010100100100100001110111010000001001110011101100010112121111111211222211212121111211221211222221111112121111111211112211111111111111111111111111111111111", "positions_angstrom": [[4.081, 1.675, 10.176], [4.858, 1.587, 7.779], [3.348, 7.57, 10.211], [4.294, 5.002, 6.857], [0.434, 6.639, 11.265], [5.056, 2.848, 10.909], [9.282, 9.029, 15.723], [9.667, 4.363, 6.262], [8.791, 8.791, 8.405], [3.937, 3.941, 11.336], [9.619, 6.216, 7.925], [8.195, 3.984, 6.882], [4.264, 6.684, 11.226], [8.882, 0.385, 5.31], [7.023, 5.058, 6.526], [0.106, 7.219, 12.694], [2.601, 3.229, 6.046], [2.707, 1.092, 12.293], [0.784, 2.06, 10.376], [2.325, 1.642, 6.147], [8.959, 8.141, 18.922], [7.65, 1.052, 6.156], [4.53, 9.858, 12.987], [9.894, 7.629, 8.661], [5.805, 8.998, 15.068], [5.708, 5.776, 7.114], [1.197, 8.036, 6.386], [8.16, 10.021, 16.288], [0.794, 8.129, 7.983], [0.125, 5.529, 6.831], [5.904, 2.433, 12.22], [8.999, 10.402, 8.411], [2.305, 1.253, 7.75], [3.361, 9.16, 10.662], [0.942, 1.291, 5.404], [7.701, 0.554, 7.708], [5.988, 5.991, 8.702], [3.509, 1.893, 8.656], [5.223, 5.966, 17.935], [4.331, 7.402, 13.693], [4.061, 6.059, 12.754], [0.524, 9.231, 5.533], [5.512, 8.598, 13.512], [3.167, 10.02, 12.075], [9.899, 7.474, 10.27], [8.339, 3.732, 8.479], [8.397, 5.885, 16.037], [3.242, 3.494, 8.666], [4.696, 9.592, 7.222], [5.389, 7.23, 6.452], [7.774, 2.646, 6.103], [4.857, 0.524, 6.521], [4.173, 8.086, 7.13], [6.025, 3.489, 9.767], [3.883, 7.493, 8.624], [3.593, 0.827, 5.538], [8.895, 4.37, 11.568], [7.887, 5.235, 10.597], [7.044, 4.662, 9.347], [1.544, 5.079, 7.491], [6.196, 0.616, 5.623], [1.859, 6.851, 10.47], [2.572, 5.522, 13.148], [8.926, 2.834, 11.068], [0.556, 6.672, 5.765], [9.154, 0.415, 9.916], [10.444, 5.023, 11.286], [10.387, 0.167, 5.89], [2.803, 8.039, 6.269], [2.924, 4.26, 7.261], [9.857, 1.517, 10.903], [10.269, 0.291, 7.501], [5.19, 2.854, 22.333], [8.63, 1.079, 22.838], [6.219, 4.558, 23.866], [3.341, 4.716, 21.04], [1.944, 6.304, 24.843], [5.226, 6.325, 22.204], [0.008, 5.581, 19.506], [1.728, 6.187, 20.969], [4.743, 6.268, 20.023], [7.517, 0.984, 17.533], [2.032, 2.956, 19.064], [8.564, 8.111, 22.955], [9.63, 1.055, 24.62], [1.713, 1.039, 21.553], [2.083, 9.563, 19.386], [6.218, 1.057, 23.873], [8.416, 2.805, 24.967], [3.274, 8.056, 24.804], [7.107, 6.31, 23.248], [10.06, 10.059, 20.774], [0.442, 7.729, 21.274], [1.945, 9.801, 24.846], [4.189, 8.06, 22.98], [7.108, 2.806, 23.248], [1.651, 2.917, 21.011], [8.414, 6.3, 24.963], [8.046, 6.34, 21.25], [3.271, 4.582, 16.432], [3.268, 7.836, 21.116], [10.124, 2.649, 20.566], [9.631, 4.556, 24.608], [8.69, 7.462, 15.595], [5.669, 2.611, 20.229], [3.27, 1.054, 24.794], [0.193, 2.798, 23.904], [2.097, 10.174, 15.353], [7.108, 9.808, 23.251], [8.595, 4.489, 22.884], [2.702, 6.273, 22.992], [8.413, 9.802, 24.974], [0.192, 6.303, 23.907], [0.192, 9.801, 23.916], [6.217, 8.057, 23.875], [0.905, 4.551, 25.68], [4.161, 4.578, 22.983], [4.164, 1.036, 22.867], [3.334, 6.466, 17.188], [9.106, 4.54, 20.83], [3.223, 2.742, 17.281], [0.661, 4.637, 21.681], [9.63, 8.056, 24.616], [8.904, 8.252, 20.885], [3.272, 4.557, 24.792], [5.554, 8.048, 19.574], [8.289, 3.971, 19.022], [2.71, 9.688, 22.969], [7.296, 2.758, 16.698], [6.936, 1.2, 19.502], [6.693, 4.425, 17.905], [5.125, 9.786, 22.436], [0.904, 1.056, 25.69], [8.733, 1.093, 20.598], [4.304, 1.176, 20.709], [9.797, 5.092, 16.189], [3.981, 8.38, 17.108], [1.944, 2.803, 24.841], [0.903, 8.05, 25.688], [7.592, 9.778, 21.247], [1.462, 9.597, 21.23], [7.546, 2.828, 21.269], [5.847, 10.276, 17.598], [2.787, 2.9, 22.95], [1.08, 0.229, 17.667], [5.974, 4.682, 20.016], [1.545, 6.679, 16.299], [10.366, 6.998, 17.884], [6.453, 8.056, 17.244], [10.289, 3.254, 18.049], [1.326, 2.439, 16.482], [0.988, 0.706, 13.88], [4.318, 9.79, 19.235], [1.574, 7.836, 14.276], [1.356, 4.482, 15.118], [6.462, 3.601, 13.998], [1.041, 2.925, 13.45], [9.928, 0.659, 12.273], [6.827, 8.391, 12.672], [8.946, 8.886, 12.293], [3.336, 0.684, 17.734], [1.973, 3.344, 11.65], [4.376, 1.992, 15.626], [8.32, 4.355, 13.071], [4.269, 10.408, 15.813], [10.492, 8.932, 16.807], [7.923, 6.158, 17.588], [9.32, 1.102, 18.472], [5.09, 3.021, 18.326], [9.922, 9.454, 14.327], [2.733, 6.341, 19.075], [7.044, 5.171, 15.529], [5.266, 5.049, 13.246], [1.862, 9.363, 12.761]]}, "structure_after_r2SCAN": {"cell_angstrom": [10.5, 10.5, 31.0], "elements": "O O Si O Si Si Si O O O O Si O O O O O O O Si O Si O Si O Si Si O O Si O Si O O O O O Si O O Si O Si Si O O Si O O O O Si Si O O O Si O Si O O O O O O O O Si O Si Si O O O O O Hf O O Hf Hf Hf O O Hf O O O O O Hf O O Hf Hf Hf Hf O O O O O Hf O Hf O O O Hf O O O O O O O Hf Hf Hf Hf Hf O Hf Hf O O O O O O Hf O O Hf O O O Hf O O Hf O O O Ca O O Ce Ca Ca O Ce Ce Ca Ca Ce O O O Ca O Ce O O Ce O O O O O O O O O", "tags": "101011100100100101101010100100100100001110111010000001001110011101100010112121111111211222211212121111211221211222221111112121111111211112211111111111111111111111111111111111", "positions_angstrom": [[4.104, 1.703, 10.168], [4.858, 1.587, 7.779], [3.393, 7.59, 10.201], [4.294, 5.002, 6.857], [0.51, 6.676, 11.265], [5.099, 2.858, 10.918], [9.59, 8.968, 15.469], [9.667, 4.363, 6.262], [8.791, 8.791, 8.405], [3.982, 3.96, 11.35], [9.619, 6.216, 7.925], [8.195, 3.984, 6.882], [4.386, 6.78, 11.194], [8.882, 0.385, 5.31], [7.023, 5.058, 6.526], [0.241, 7.341, 12.664], [2.601, 3.229, 6.046], [2.754, 1.101, 12.178], [0.89, 2.092, 10.155], [2.325, 1.642, 6.147], [10.02, 8.262, 18.812], [7.65, 1.052, 6.156], [4.746, 10.023, 12.789], [9.894, 7.629, 8.661], [6.278, 9.372, 14.749], [5.708, 5.776, 7.114], [1.197, 8.036, 6.386], [8.704, 9.911, 16.407], [0.794, 8.129, 7.983], [0.125, 5.529, 6.831], [5.934, 2.417, 12.216], [8.999, 10.402, 8.411], [2.305, 1.253, 7.75], [3.354, 9.18, 10.617], [0.942, 1.291, 5.404], [7.701, 0.554, 7.708], [5.988, 5.991, 8.702], [3.509, 1.893, 8.656], [6.005, 6.129, 17.775], [4.808, 7.593, 13.624], [4.332, 6.266, 12.771], [0.524, 9.231, 5.533], [5.844, 8.849, 13.268], [3.295, 10.05, 12.021], [9.965, 7.49, 10.263], [8.339, 3.732, 8.479], [8.82, 6.091, 15.545], [3.242, 3.494, 8.666], [4.696, 9.592, 7.222], [5.389, 7.23, 6.452], [7.774, 2.646, 6.103], [4.857, 0.524, 6.521], [4.173, 8.086, 7.13], [6.045, 3.497, 9.762], [3.883, 7.493, 8.624], [3.593, 0.827, 5.538], [8.963, 4.375, 11.538], [7.926, 5.228, 10.587], [7.061, 4.674, 9.344], [1.544, 5.079, 7.491], [6.196, 0.616, 5.623], [1.945, 6.806, 10.478], [2.853, 5.86, 13.304], [9.076, 2.857, 10.98], [0.556, 6.672, 5.765], [9.202, 0.412, 9.915], [10.507, 5.071, 11.294], [10.387, 0.167, 5.89], [2.803, 8.039, 6.269], [2.924, 4.26, 7.261], [10.001, 1.556, 10.783], [10.269, 0.291, 7.501], [6.188, 3.047, 22.22], [9.596, 1.27, 22.687], [7.222, 4.755, 23.726], [4.359, 4.888, 20.914], [2.947, 6.501, 24.702], [6.235, 6.522, 22.056], [0.99, 5.937, 19.605], [2.691, 6.403, 20.883], [5.661, 6.475, 19.848], [8.189, 1.053, 17.494], [2.907, 3.173, 18.966], [9.554, 8.321, 22.822], [10.632, 1.252, 24.48], [2.464, 1.258, 21.557], [2.988, 9.747, 19.355], [7.22, 1.254, 23.733], [9.418, 3.002, 24.827], [4.276, 8.253, 24.664], [8.11, 6.507, 23.107], [10.999, 10.25, 20.614], [1.438, 7.961, 21.327], [2.947, 9.998, 24.706], [5.197, 8.259, 22.838], [8.11, 3.003, 23.108], [2.605, 3.082, 20.933], [9.416, 6.497, 24.823], [9.021, 6.526, 21.157], [4.11, 4.695, 16.228], [4.273, 8.024, 20.996], [11.023, 2.827, 20.386], [10.634, 4.753, 24.468], [8.678, 7.646, 14.947], [6.508, 2.857, 20.11], [4.272, 1.25, 24.654], [1.195, 2.994, 23.764], [2.44, 10.391, 15.383], [8.11, 10.004, 23.111], [9.598, 4.65, 22.737], [3.727, 6.466, 22.871], [9.415, 9.998, 24.833], [1.194, 6.5, 23.767], [1.194, 9.998, 23.776], [7.219, 8.254, 23.734], [1.907, 4.748, 25.54], [5.162, 4.787, 22.854], [5.192, 1.235, 22.788], [4.05, 6.535, 17.088], [10.146, 4.762, 20.707], [3.963, 2.917, 17.19], [1.663, 4.777, 21.612], [10.632, 8.253, 24.476], [9.945, 8.417, 20.76], [4.274, 4.754, 24.652], [6.361, 8.283, 19.292], [9.457, 4.568, 18.701], [3.737, 9.918, 22.842], [8.2, 2.881, 16.818], [7.681, 1.328, 19.436], [7.559, 4.653, 17.748], [6.136, 9.996, 22.277], [1.907, 1.253, 25.549], [9.598, 1.235, 20.482], [5.082, 1.446, 20.627], [10.313, 5.522, 15.538], [4.551, 8.471, 16.802], [2.946, 3.0, 24.7], [1.906, 8.247, 25.548], [8.571, 9.924, 21.093], [2.367, 9.828, 21.203], [8.476, 3.026, 21.067], [6.399, 10.518, 17.419], [3.793, 3.082, 22.822], [1.699, -0.109, 17.582], [6.977, 4.882, 19.772], [2.143, 6.525, 16.478], [10.79, 6.703, 17.71], [6.939, 8.251, 16.904], [11.152, 3.102, 18.056], [2.088, 2.729, 16.394], [1.225, 0.762, 13.832], [5.154, 10.071, 19.147], [1.74, 7.707, 14.342], [1.969, 4.537, 15.019], [6.502, 3.607, 14.01], [1.321, 3.026, 13.386], [10.228, 0.771, 12.162], [7.045, 8.637, 12.301], [9.167, 9.047, 12.148], [3.923, 0.838, 17.545], [2.019, 3.353, 11.491], [5.185, 2.184, 15.396], [8.435, 4.286, 13.046], [4.678, 10.548, 15.622], [10.891, 8.497, 16.258], [8.563, 6.471, 17.169], [10.064, 1.1, 18.363], [5.882, 3.197, 18.211], [10.052, 9.778, 14.177], [3.692, 6.497, 19.026], [7.518, 5.144, 15.461], [5.471, 5.164, 13.16], [2.144, 9.356, 12.913]]}, "run_times": ["melt and quench of 2 cells with the learned potential PET-MAD, 64 runs (174 atoms): 2,897 to 6,172 s each on 4 vCPUs (AMD EPYC, Intel Xeon).", "r²SCAN relaxation, 128 runs (174 atoms): 492 to 6,508 s each on 16 vCPUs (AMD EPYC, Intel Xeon).", "HSE06 single point, 3 runs (174 atoms): 1,021 to 1,399 s each on 16 vCPUs (Intel Xeon)."]}